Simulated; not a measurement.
{"formula": "Zn2TeSe", "space_group": "P-4m2", "property": "point defect", "of": {"defect": "Ni on Zn's site"}, "method": {"name": "r²SCAN+rVV10 supercell at one k-point, searched from several starting structures in PBEsol, corrected for its size, and set against HSE06's band edges", "program": "VASP 6.6.1, with our DFT code for the band edges and the permittivity, and pydefect 0.10.1 for the correction", "known_error": "Twenty-nine levels of Ti to Cu, nearly all in tetrahedral semiconductors, were 0.2 eV from measured ones on average, but both in gaps of over 3.5 eV were 0.8 too high; formation energies were 0.5 eV off for Schottky and Frenkel pairs, nearly all in halides, and a like calculation of neutral oxygen vacancies was 0.8 eV off."}, "notes": ["Charges from +2 to −2 were calculated, in a supercell of 48 atoms whose images lie 11.0 Å apart. There, at one mean-value k-point, away from Γ, VASP relaxed 21 defect structures with PBEsol, and then, with r²SCAN+rVV10, the best at each charge that the defect held. A relaxation stops, often at its first step in the second functional, once it is predicted to gain under 4 meV more in the first or 8 meV in the second, and that gain is counted. One that runs out of steps may have up to 50 meV left. The size correction (after Kumagai and Oba) uses a static permittivity of 9.9 to 10.1 by axis.", "Where Ni has a partly filled d or f shell, its levels are less sure, since r²SCAN misplaces such a shell.", "An electron that might trap itself beside it wasn't sought. Only the nearest neighbours are listed, so longer bonds may be left out.", "The remaining notes are on the crystal's structure and ground state.", "The gap in r²SCAN+rVV10 is typically 20 to 30% too narrow, by our tests.", "With spin–orbit coupling a gap in r²SCAN+rVV10 is usually too narrow, so it needn't be nearer the real one than the gap without."], "caution": "The crystal's structure or ground state is in some doubt; see the notes after the results.", "structure": {"cell": {"a": 4.152, "c": 5.847}, "sites": [["Zn", "2g", 0, 0.5, 0.2686], ["Te", "1a", 0, 0, 0], ["Se", "1c", 0.5, 0.5, 0.5]], "relaxed_in": "r²SCAN+rVV10", "starting_structure": "an ordered model of a disordered alloy, made by putting other elements into a structure from the Materials Project or the Crystallography Open Database and relaxing it with the learned potential PET-OMat"}, "values": {"host_band_gap_eV": 1.99, "stable_charges": [0, -1], "transition_levels": [{"charges": "0/-1", "above_valence_band_eV": 1.44, "below_conduction_band_eV": 0.55}], "formation_energy_with_fermi_level_at_valence_band_top_eV": {"+1": 0.62, "0": 0.55, "-1": 1.98, "-2": 4.5}, "formation_energy_with_fermi_level_in_mid_gap_eV": 0.55, "growth_for_these_energies": {"favours_the_defect": "most", "chemical_potentials_from_elements_at_0_K_eV": {"Ni": -0.01, "Zn": -0.66}, "in_equilibrium_with": ["the phases into which the crystal would decompose, in its place", "solid ZnSe from the Materials Project", "solid NiTe (structure by analogy)"]}, "unpaired_electrons": {"0": 2, "-1": 1}, "capture_of_a_carrier": {"charge_before": -1, "captures": "hole", "zero_phonon_line_eV": 1.44, "relaxation_energy_eV": 0.16, "mean_phonon_energy_meV": 18, "huang_rhys_factor": 8.8, "classical_barrier_to_nonradiative_capture_eV": 2.49, "emission_peak_if_radiative_eV": 1.27, "emission_width_at_300_K_eV": 0.22}}, "ground_state": {"method": "r²SCAN+rVV10", "program": "our DFT code", "energy_above_hull_meV_per_atom": 25, "magnetic_order": "none"}, "repeats": [{"of": "the study of a defect", "report": ["With r²SCAN+rVV10, our DFT code recomputed the charge states that are stable or nearly so, on VASP's structures, with its own PAW files and elemental energies. The conditions of growth, the permittivity and HSE06's shift of the band edges weren't recomputed. Our DFT code's orbitals weren't examined, so VASP's runs decide which states count, and which of them move with a band edge. VASP's values are in brackets. Counting from the valence-band top, it has (0/−1) at 1.45 eV (1.44 eV). The defect's formation energy in mid-gap is 0.58 eV (0.55 eV), and its emission peaks at 1.28 eV (1.27 eV). The band is 0.22 eV wide (0.22 eV) at 300 K, but that keeps the phonons' energy from VASP's forces. The light is that of the transition that was picked from VASP's levels, and its relaxation is 0.17 eV (0.16 eV).", "VASP finds no donor level, and the states that our DFT code repeated give none."], "run_times": {"this_calculation": ["Our DFT code, r²SCAN+rVV10 single point, 5 runs (48 atoms, 1 k-point): from 25 s to 60 s (spin-polarised, charged cell) on 4 vCPUs (AMD EPYC), summing to 4.0 min.", "pydefect, finite-size charge corrections, 3 runs: 2 s each on 4 vCPUs, summing to 6 s.", "Our DFT code, r²SCAN+rVV10 single point with band energies, 2 runs (4 atoms, 245 k-points): 8 s (bands at 26 k-points) and 9 s (bands at 4 k-points) on 4 vCPUs (AMD EPYC).", "Together these used 17 vCPU-minutes."]}}], "notes_on_the_results": {"notes": ["Aligned by the mean electrostatic potential, HSE06's valence-band top lies 0.27 eV below r²SCAN+rVV10's, and its conduction-band bottom 0.25 eV above r²SCAN+rVV10's, whose gap is 1.46 eV with the supercell's settings. These values leave out spin–orbit coupling, which narrows the ground state's gap by 0.23 eV. Unless it is said below, a deep level stays put while those edges move, so its depth changes by that edge's shift.", "No positive state was found to be stable in the gap (though the crossing (+1/0) lies only 0.07 eV inside the valence band).", "At a charge of 0, with two unpaired electrons and 76% of the atoms' spin on one Ni, it has 2 Se at 2.40 Å and 2 Te at 2.58 Å, where Zn had 2 Se at 2.48 Å and 2 Te at 2.60 Å. At a charge of −1, with one unpaired electron and 87% of the atoms' spin on one Ni, it has 2 Se at 2.40 Å and 2 Te at 2.54 Å, where Zn had 2 Se at 2.48 Å and 2 Te at 2.60 Å.", "These energies put the crystal 25 meV per atom above its competing phases of other formulas, which is within the functional's error, so it is taken as level with them, which narrows the chemical potentials' range or fixes them.", "At a charge of −1 the defect can capture a hole from the valence-band top, which frees 1.44 eV. The atoms then move, by 2.5 amu^½ Å in mass-weighted distance, and give 0.16 eV to phonons, so the emission peaks at 1.27 eV. Of that relaxation, 0.07 eV is the correction for the cell's size, mostly for the ions' polarisation beyond it. The motion and its forces are only those within the cell. By the forces that set off that motion, the phonons' mean energy is 18 meV, and so the Huang–Rhys factor is 8.8. That makes the band 0.13 eV wide at half its height in the cold, and 0.22 eV at 300 K. The two states' parabolas cross 2.5 eV up, which is the classical barrier to capture without light. Any error in HSE06's gap passes into these energies. Stiff modes rule the phonons' mean energy, so the Huang–Rhys factor is a lower bound. This isn't the light of a transition within Ni's own d or f shells, which wasn't calculated. In our tests in GaN, this method's emission peaks were 0.15 to 0.9 eV too low.", "The remaining notes are on the crystal's structure and ground state.", "Another structure of this formula, one from Alexandria in space group I-42d, lies 11 meV per atom below the crystal."]}, "run_times": {"this_property": ["Our DFT code, r²SCAN single point, 2 runs (4 atoms): 8 s (96 k-points) and 14 s (392 k-points) on 4 vCPUs (Intel Xeon).", "Our DFT code, r²SCAN single point with band energies, 3 runs (4 atoms): from 7 s (96 k-points, bands at 3 k-points) to 19 s (96 k-points, bands at 78 k-points) on 4 vCPUs (Intel Xeon), summing to 35 s.", "Our DFT code, HSE06 single point with band energies (4 atoms, 108 k-points, bands at 1 k-point): 13 s on 16 vCPUs (AMD EPYC).", "Our DFT code, r²SCAN DFPT Γ-point phonons, permittivity and Born charges with their ground state (4 atoms, 150 k-points, 968-point k-mesh for the density and further k-points of its own for the field's response): 1.9 min on 4 vCPUs (Intel Xeon).", "pydefect, finite-size charge corrections, 23 runs: 2 to 3 s each on 4 vCPUs (Intel Xeon), summing to 48 s.", "Its runs, timed or not, include those on the perfect crystal, and any on an element, but not those behind its hull of competing phases."]}}